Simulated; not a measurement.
{"material": "amorphous Si₆₀Al₂₉Zr₁₁ oxide", "family": "silicate glasses and oxynitrides", "design": {"base": "Si", "second": "Zr", "second_percent": 11, "third": "Al", "third_percent": 29, "fourth": null, "fourth_percent": 0, "nitrogen": 0}, "nominal_atomic_percent": {"Al": 10.16, "O": 64.97, "Si": 21.02, "Zr": 3.85}, "method": "One cell of this glass, which learned potentials quenched from the melt and DFT then relaxed. One cell's values scatter about the glass's. Springs kept the hot anions from pairing. So fast a quench leaves more disorder than a real glass has, and the composition may really crystallise or unmix. VASP then calculated the cells in r²SCAN+rVV10 at one k-point, without spin. A cell counts as relaxed if no force is over 0.15 eV/Å. A learned potential proposes how the ions follow a strain or a field, and directions in which it slides are pinned. That can leave one cell's modulus a fifth too high. The moduli are Voigt's averages, an upper bound. Neighbours are counted within 1.32 times the cation's usual distance to its three nearest anions, and their means are over the cations. The mean bond length averages each kind of bond's median. The formation energy is from the elements' crystals and molecules, whose runs had their own cutoff and k-meshes, with no correction. The electrons' responses are plain r²SCAN's. The spectrum is of independent electrons on a finer mesh, with the empty bands raised by HSE06's shift. Tauc's line is fitted where α is 30,000 to 200,000 per cm, and no gap is given where it ends well below the cells' lowest transitions. The index is at 633 nm, from ε∞ in a finite field, with that spectrum's dispersion.", "check_against_measurements": {"summary": "Against measurements on dense films and bulk glasses of oxides and oxynitrides, this method's mean error, and its root-mean-square error in a change, were: density 1% low and 5% (45 cases); Young's modulus 18% low and 21% (29 cases); index 1% high and 3% (34 cases); dielectric constant κ 3% low and 37% (76 cases); Tauc gap 13% low and 23% (31 cases, and 1 with no value). Over amorphous materials of all sorts, they were 1% high and 2% for 50 bond lengths, and 1% high and 13% for 53 coordination numbers. No formation energy or thermal conductivity was compared.", "properties": {"density": {"bar": "met", "least_change_taken_as_resolved": "12%"}, "Young's modulus": {"bar": "missed, with an error in a change of 21% (23% among films), against a bar of 11% and 64% for predicting no change", "least_change_taken_as_resolved": "26%"}, "refractive index": {"bar": "missed, with an error in a change of 4.1% among films, against a bar of 3.5% and 19% for predicting no change", "least_change_taken_as_resolved": "7%"}, "dielectric constant κ": {"bar": "missed, with an error in a change of 37% (45% among films), against a bar of 15% and 90% for predicting no change", "least_change_taken_as_resolved": "57%"}, "Tauc gap": {"bar": "missed, with an error in a change of 23%, against a bar of 9% and 39% for predicting no change", "least_change_taken_as_resolved": "26%"}, "mean bond length": {"bar": "missed, with an error in a change of 2.7% among films, against a bar of 2% and 22% for predicting no change", "least_change_taken_as_resolved": "4%"}, "mean coordination number": {"bar": "missed, with an error in a change of 13% (15% among films), against a bar of 10% and 69% for predicting no change", "least_change_taken_as_resolved": "17%"}}}, "atoms_in_the_cell": {"Al": 10, "O": 65, "Si": 21, "Zr": 4}, "density_g_per_cm3": 2.924, "youngs_modulus_gpa": 87.149, "mean_coordination": 4.257, "mean_bond_length_angstrom": 1.736, "formation_energy_ev_per_atom": -3.073, "static_dielectric_constant": 6.887, "refractive_index": 1.626, "tauc_gap_ev": 5.725, "bulk_modulus_gpa": 60.566, "shear_modulus_gpa": 34.578, "electronic_dielectric_constant": 2.603, "hse06_gap_between_levels_at_gamma_ev": 4.797, "failures": [], "structure_from_the_learned_potential": {"cubic_cell_side_angstrom": 10.889, "positions_angstrom": {"Al": [[10.794, 9.235, 9.278], [4.695, 3.143, 0.035], [7.003, 1.704, 3.717], [2.748, 10.72, 9.65], [4.818, 3.535, 5.249], [3.366, 9.073, 0.594], [9.519, 2.667, 0.017], [3.281, 6.587, 5.683], [4.978, 8.105, 9.619], [1.975, 4.255, 4.111]], "O": [[6.903, 6.135, 4.853], [5.449, 4.295, 3.755], [7.884, 1.977, 7.382], [3.222, 3.167, 4.502], [3.291, 1.214, 8.843], [3.14, 5.194, 0.365], [0.15, 7.609, 2.936], [0.356, 5.69, 6.874], [1.304, 1.108, 1.82], [7.641, 4.969, 2.518], [10.294, 8.014, 0.409], [3.96, 3.782, 9.292], [0.645, 5.96, 0.82], [8.219, 1.688, 10.235], [1.716, 1.193, 5.595], [0.426, 3.63, 5.101], [9.912, 5.973, 4.613], [0.224, 7.471, 8.839], [9.114, 4.234, 6.459], [10.483, 2.224, 9.423], [5.589, 1.732, 10.491], [8.833, 10.252, 5.754], [1.132, 10.259, 9.812], [8.13, 2.59, 4.693], [3.411, 2.548, 1.028], [4.556, 6.451, 9.344], [2.056, 8.191, 1.224], [5.274, 9.131, 2.948], [2.116, 5.826, 4.702], [4.202, 10.143, 5.291], [4.107, 2.608, 6.778], [2.037, 5.616, 8.932], [10.015, 10.53, 1.964], [4.568, 5.322, 6.14], [6.536, 3.957, 6.315], [10.475, 9.983, 7.641], [7.449, 8.167, 1.407], [1.728, 3.152, 8.086], [4.415, 7.599, 4.922], [10.602, 1.318, 3.967], [6.417, 8.591, 8.817], [10.677, 8.298, 5.551], [5.532, 1.885, 4.662], [5.656, 6.609, 2.502], [7.568, 0.054, 3.528], [9.915, 2.241, 1.598], [8.756, 8.451, 3.871], [10.338, 1.693, 6.7], [1.116, 3.6, 10.759], [3.249, 10.832, 0.551], [5.961, 4.293, 0.46], [8.641, 8.129, 7.252], [3.568, 9.139, 9.652], [7.055, 10.729, 0.771], [4.95, 8.259, 0.578], [6.585, 9.088, 5.181], [3.559, 0.694, 2.999], [9.24, 10.035, 9.774], [8.698, 4.278, 0.276], [1.557, 4.176, 2.444], [2.427, 7.334, 7.049], [8.258, 6.869, 9.48], [7.166, 2.38, 1.727], [6.715, 6.376, 7.459], [10.449, 4.703, 9.075]], "Si": [[5.924, 8.065, 1.902], [7.326, 4.049, 1.246], [3.301, 2.629, 8.139], [5.063, 8.994, 4.599], [10.079, 7.546, 4.226], [10.686, 1.069, 2.366], [6.937, 1.344, 0.308], [7.483, 7.563, 8.218], [0.312, 1.886, 5.357], [7.959, 3.102, 6.193], [7.896, 9.727, 4.509], [1.718, 4.637, 0.969], [6.188, 5.58, 6.201], [1.265, 6.611, 7.844], [0.637, 7.538, 1.422], [0.637, 3.496, 9.204], [9.696, 9.124, 6.534], [10.396, 4.918, 5.757], [2.895, 1.155, 1.638], [3.46, 5.377, 9.65], [6.38, 5.516, 3.429]], "Zr": [[8.705, 9.619, 0.819], [9.796, 6.09, 10.268], [9.329, 0.936, 8.226], [3.603, 1.083, 4.922]]}}, "structure_relaxed_by_dft": {"cubic_cell_side_angstrom": 10.875, "positions_angstrom": {"Al": [[10.773, 9.228, 9.268], [4.695, 3.129, 0.019], [6.994, 1.707, 3.7], [2.728, 10.712, 9.638], [4.815, 3.53, 5.247], [3.366, 9.066, 0.584], [9.511, 2.659, 0.012], [3.267, 6.58, 5.676], [4.965, 8.11, 9.586], [1.969, 4.252, 4.107]], "O": [[6.878, 6.139, 4.828], [5.444, 4.272, 3.742], [7.854, 1.979, 7.38], [3.217, 3.163, 4.496], [3.26, 1.23, 8.842], [3.145, 5.187, 0.377], [0.166, 7.581, 2.936], [0.351, 5.681, 6.879], [1.317, 1.122, 1.833], [7.627, 4.973, 2.505], [10.277, 7.99, 0.421], [3.947, 3.781, 9.28], [0.652, 5.943, 0.815], [8.21, 1.677, 10.226], [1.723, 1.201, 5.617], [0.431, 3.629, 5.104], [9.892, 5.961, 4.611], [0.222, 7.473, 8.832], [9.097, 4.228, 6.461], [10.47, 2.217, 9.406], [5.58, 1.711, 10.466], [8.835, 10.249, 5.739], [1.112, 10.258, 9.818], [8.121, 2.587, 4.681], [3.428, 2.546, 1.037], [4.56, 6.449, 9.333], [2.064, 8.177, 1.216], [5.271, 9.109, 2.948], [2.106, 5.828, 4.686], [4.218, 10.132, 5.309], [4.114, 2.61, 6.77], [2.032, 5.622, 8.938], [10.017, 10.509, 1.972], [4.549, 5.314, 6.127], [6.52, 3.958, 6.289], [10.47, 9.981, 7.635], [7.441, 8.127, 1.414], [1.725, 3.175, 8.051], [4.41, 7.59, 4.929], [10.601, 1.315, 3.972], [6.396, 8.601, 8.773], [10.679, 8.292, 5.543], [5.53, 1.879, 4.659], [5.609, 6.584, 2.477], [7.561, 0.058, 3.512], [9.907, 2.238, 1.595], [8.758, 8.443, 3.853], [10.308, 1.702, 6.693], [1.135, 3.58, 10.737], [3.241, 10.822, 0.548], [5.952, 4.284, 0.443], [8.64, 8.126, 7.238], [3.553, 9.138, 9.627], [7.049, 10.701, 0.787], [4.952, 8.263, 0.558], [6.592, 9.073, 5.175], [3.572, 0.669, 3.0], [9.211, 9.996, 9.77], [8.687, 4.264, 0.274], [1.548, 4.151, 2.444], [2.427, 7.326, 7.044], [8.24, 6.881, 9.473], [7.146, 2.373, 1.726], [6.713, 6.372, 7.437], [10.432, 4.698, 9.076]], "Si": [[5.907, 8.043, 1.889], [7.315, 4.042, 1.237], [3.29, 2.638, 8.122], [5.068, 8.981, 4.601], [10.076, 7.533, 4.222], [10.68, 1.068, 2.369], [6.927, 1.326, 0.309], [7.474, 7.566, 8.2], [0.314, 1.889, 5.363], [7.944, 3.095, 6.184], [7.899, 9.72, 4.495], [1.721, 4.62, 0.971], [6.171, 5.582, 6.183], [1.259, 6.609, 7.846], [0.644, 7.52, 1.418], [0.636, 3.491, 9.186], [9.696, 9.121, 6.523], [10.379, 4.912, 5.758], [2.906, 1.152, 1.643], [3.459, 5.38, 9.647], [6.355, 5.508, 3.41]], "Zr": [[8.698, 9.589, 0.834], [9.763, 6.077, 10.271], [9.3, 0.932, 8.218], [3.605, 1.08, 4.925]]}}, "run_times": ["melt and quench on the learned potential PET-MAD-S 1.6 (with VASP's single points, to correct its pressure), 6 runs (97 to 100 atoms): 4,078 to 9,006 s each on 4 vCPUs (AMD EPYC, Intel Xeon).", "r²SCAN+rVV10 relaxation in VASP, 6 runs (97 to 100 atoms): 207 to 566 s each on 16 vCPUs (AMD EPYC, Intel Xeon).", "r²SCAN response to a field in VASP, 4 runs (100 atoms): 680 to 2,068 s each on 16 vCPUs (AMD EPYC, Intel Xeon).", "r²SCAN+rVV10 force constants in VASP, 4 runs (100 atoms): 500 to 614 s each on 16 vCPUs (AMD EPYC).", "r²SCAN+rVV10 elastic constants in VASP, 6 runs (97 to 100 atoms): 611 to 1,380 s each on 16 vCPUs (AMD EPYC, Intel Xeon).", "HSE06 levels in VASP, 4 runs (100 atoms): 140 to 184 s each on 16 vCPUs (AMD EPYC, Intel Xeon).", "r²SCAN optical spectrum in VASP, 4 runs (100 atoms): 410 to 607 s each on 16 vCPUs (AMD EPYC)."]}